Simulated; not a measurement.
{"formula": "Hf2TiAlN", "space_group": "P4/mmm", "property": "optical response and colour of a metal", "method": {"name": "r²SCAN", "program": "dft", "known_error": "In our tests on 21 metals, its reflectance near 633 nm missed the measured one by 4 percentage points in the median, but by 19 to 28 in copper, TiN and AuAl₂, and in an earlier test by 38 in VN."}, "notes": ["The spectrum is that of independent particles, without local fields or spin–orbit coupling. The free electrons' damping isn't calculated, but taken as 0.1 eV. The transitions between bands are smeared by 0.1 eV, and their lifetimes, which would smooth peaks and dips, are left out.", "A reflectance is a flat surface's at normal incidence, and the colour is that of its mirror reflection in daylight. They and ε are means over polarisations. The film is free-standing and has that mean ε, and the sunlight is AM1.5G. The sphere is far smaller than the wavelength, and a value for a range is a mean over photon energy. The dip is the lowest clear local minimum from 390 to 750 nm, and its place is only rough.", "These are the figures of the magnetic order that is given, and can change much with that order. The plasma energy and colour can be far off if the moments are false.", "The lowest plasmon is taken as the first energy at which ε₁ rises through zero with an ε₂ under 2, or under 5 if that zero is sharp. The strongest peak of energy loss can lie far higher. Over 8 eV ε₁ often grazes zero, so the plasmon can be many eV wide, and another zero could have counted. Its energy hasn't been tested against measurement."], "caution": "The crystal's structure or ground state is in some doubt; see the notes after the results.", "values": {"unscreened_plasma_energy_of_free_electrons_eV": 2.37, "least_unscreened_plasma_energy_over_polarisations_eV": 2.23, "polarisation_of_plasmon_and_onset": "along c", "lowest_plasmon_eV": 14.42, "interband_onset_eV": null, "reflectance_percent": {"450 nm": 51, "550 nm": 49, "633 nm": 45, "650 nm": 45}, "permittivity_at_633_nm": {"ε1": 9.7, "ε2": 17}, "dip_in_reflectance": {"wavelength_nm": 660, "reflectance_percent": 45}, "interband_ε2": {"0.5 eV": 58, "0.75 eV": 46, "1 eV": 34, "1.25 eV": 23, "1.5 eV": 19, "2 eV": 17, "3 eV": 20, "5 eV": 7.6}, "colour_CIELAB": {"L*": 75, "a*": -3, "b*": -3, "C*": 4}, "sunlight_absorbed_by_an_opaque_piece_percent": 47, "daylight_through_a_10_nm_film_percent": 22, "width_of_hyperbolic_range_eV": 0.0, "absorption_of_a_small_sphere_in_water_um2_per_um3": {"400 to 700 nm": 11, "700 to 1350 nm": 6.0}, "mean_interband_ε2_from_800_to_2500_nm": 34}, "structure": {"cell": {"a": 4.448, "c": 4.016}, "sites": [["Hf", "2e", 0, 0.5, 0.5], ["Ti", "1a", 0, 0, 0], ["Al", "1c", 0.5, 0.5, 0], ["N", "1b", 0, 0, 0.5]], "relaxed_in": "r²SCAN", "starting_structure": "a calculated one from the Alexandria database"}, "ground_state": {"method": "r²SCAN", "program": "dft", "energy_above_hull_meV_per_atom": 110, "magnetic_order": "antiferromagnetic"}, "notes_on_the_results": {"notes": ["The free electrons' plasma energy is 2.37 eV (2.2 across c and 2.6 along c). The plasmon is given for light polarised along c, where the crystal conducts best. That polarisation's ε₁ first rises through zero at 0.52 eV, but with an ε₂ of 49 that is too damped to count as a plasmon. The lowest zero that is sharp, or has little loss, is the plasmon at 14.42 eV.", "Up to 8 eV, the mean ε₂ of the transitions between bands has local peaks of 23 at 2.4 eV and 6.9 at 6.8 eV. For light polarised along c, the ε₂ of the transitions between bands is already over 1 at 0.3 eV, the lowest energy that is looked at, so no onset is given. A clear window, in which it stays under 1 just above the plasmon, is looked for only where the plasmon lies under 5 eV.", "At 633 nm, by axis, ε is 7.6 + 13i across c and 14 + 25i along c. Depending on the polarisation, it reflects 41% across c and 53% along c, a contrast of 11 points by the unrounded values.", "The absorption of a small sphere of it in water has no strong, clear peak between 0.5 and 5 eV, but rises to 67 μm² per μm³ by 5 eV. The sphere's plasmon needs ε₁ near −3.5 and a small ε₂.", "From 2.51 eV to 3.16 eV, ε₁ is negative for one polarisation and positive for another, and that is the widest of several such stretches. But to count as hyperbolic it has to be larger in size than ε₂ in both, and no such range is 0.05 eV wide. Within that stretch it comes nearest at 2.84 eV, where ε is 6.5 + 19i across c and −3.6 + 20i along c.", "The remaining notes are on the crystal's structure and ground state.", "Only some starts reach its moments, and DFT often gives such a metal moments that the real one lacks, so this one's may not be real."]}, "run_times": {"this_property": ["r²SCAN single point with independent-particle optics (10 atoms, 576 k-points, 152 bands, k·p interpolation between the k-points, spin-polarised): 71 s on 16 vCPUs (Intel Xeon)."]}}